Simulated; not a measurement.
{"formula": "AgGaAl4", "space_group": "P2/c", "property": "orbital make-up of the electronic states", "method": {"name": "r²SCAN, with Löwdin's projections of the states", "program": "our DFT code", "known_error": "In our tests on 61 crystals, our DFT code and VASP agreed within 0.05 eV on a centre and 1 point on a share nine times in ten, but another choice of orbitals often changes a share by 10 to 60% of itself, and typically moves a centre by 0.1 eV, or by 0.3 for an early metal's d and 0.7 for a metal's p."}, "notes": ["Our DFT code projects the states on free atoms' orbitals, made orthogonal by Löwdin's method, and our own script averages over energy, so counts and shares are approximate.", "A shell's centre is the mean energy of the middle 80% of its filled states, over all its element's atoms, and its marks are the means around their 10% and 90% points. Its count includes its share of the bonds, so a formally empty shell has one too.", "Energies are from the Fermi level, and states are counted down to −12 eV, or −17 for Ga 4s, Ga 4p and Al 3p. A shell may have gaps between its marks, so its centre is a mean and needn't be a level. Weight in a distant band can pull a mark far out, and the centre too.", "Densities of states are of both spins, and are converged to about 5%, except beside narrow peaks and in dips. Those at the Fermi level are averaged over about 0.1 eV, so beside a steep edge they take in its tail.", "The rest of the states lies in shells that aren't named, such as most elements' outer s, or in no orbital, as between the atoms. Most metals' empty p shells aren't projected on, so their neighbours' counts and shares take in part of that weight."], "structure": {"cell": {"a": 6.642, "b": 4.855, "c": 6.25, "beta": 97.31}, "sites": [["Ag", "2e", 0, 0.1078, 0.25], ["Ga", "2f", 0.5, 0.3858, 0.25], ["Al", "4g", 0.1681, 0.3904, 0.9148], ["Al", "4g", 0.3344, 0.1149, 0.5825]], "relaxed_in": "r²SCAN", "starting_structure": "a calculated one from the Alexandria database"}, "values": {"filled_shells": {"Ag 4d": {"electrons_per_atom": 9.7, "centre_eV": -6.03, "lower_mark_eV": -7.0, "upper_mark_eV": -4.6}, "Ga 4s": {"electrons_per_atom": 1.2, "centre_eV": -5.76, "lower_mark_eV": -10.5, "upper_mark_eV": -1.0}, "Ga 4p": {"electrons_per_atom": 2.1, "centre_eV": -4.59, "lower_mark_eV": -9.0, "upper_mark_eV": -1.0}, "Al 3p": {"electrons_per_atom": 2.1, "centre_eV": -4.43, "lower_mark_eV": -8.9, "upper_mark_eV": -0.8}}, "states_at_the_fermi_level_per_eV_per_atom": 0.34, "mean_states_per_eV_per_atom_in_ranges_from_the_fermi_level": {"−1.5 to 0 eV": 0.33, "−0.3 to 0 eV": 0.34, "0 to 0.3 eV": 0.36, "0 to 1.5 eV": 0.37}, "shares_at_the_fermi_level_percent": {"Al 3p": 49, "Ga 4p": 11, "Ga 4s": 6, "Ag 4d": 3, "the rest": 30}, "states_at_the_fermi_level_per_eV_per_atom_of_its_element": {"Ag 4d": 0.072, "Ga 4s": 0.13, "Ga 4p": 0.22, "Al 3p": 0.25}}, "ground_state": {"method": "r²SCAN", "program": "our DFT code", "energy_above_hull_meV_per_atom": 104, "magnetic_order": "none"}, "notes_on_the_results": {"notes": ["Within 1.5 eV of the Fermi level the density of states, per eV and atom and averaged over about 0.1 eV, is highest (0.39) at +1.30 eV. Within 1.5 eV of the Fermi level it is lowest (0.32) at −0.40 eV."]}, "run_times": {"this_property": ["Our DFT code, r²SCAN single point with density of states (12 atoms, 288 k-points, 1,540-point k-mesh for the density of states): 57 s on 16 vCPUs (Intel Xeon)."]}}